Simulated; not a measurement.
{"formula": "InGa2Sn2", "space_group": "I4/mmm", "property": "relaxed structure and formation energy", "method": {"name": "r²SCAN", "program": "dft", "known_error": "On alloys and other crystals with few anions or none in our tests, it missed measured formation enthalpies by 0.05 eV per atom and volumes by 1.5% on average. Its competing phases and elements may have used any of our builds. Put on one zero, their energies agreed within 0.13 meV per atom in nine of ten, but about one magnetic run in fifty ended in another state."}, "notes": ["A learned potential took the relaxation's first steps, and DFT finished it. No distortion of lower symmetry was looked for, except any that an order of spins or orbitals brings, so the crystal may be unstable against one.", "The values with spin–orbit coupling rest on a further run, with no atom moved. All the others leave it out.", "The hull is built from a list of measured and predicted phases of these elements, in the same method. Most of those were relaxed by a learned potential and then loosely by DFT, which in a few left the potential's cell as it was.", "The states at the Fermi level are averaged over about 0.1 eV.", "The formation energy is relative to tetragonal In, α-Ga and grey Sn.", "Our list of phases has no other structure of this formula, so none was compared.", "r²SCAN puts grey tin, the reference for Sn, about 0.1 eV per atom too far below white tin, the metal (against the real difference in Mehl et al., arXiv:2010.07168). So a metal's formation energy can be about 0.1 eV too high for each Sn atom, as our fit to measured intermetallics also finds, with a wide scatter. That changes its energy above the hull only where elemental Sn is a competing phase."], "values": {"formation_energy_eV_per_atom": 0.126, "energy_above_hull_meV_per_atom": 126, "cohesive_energy_eV_per_atom": 2.79, "band_gap_eV": 0.0, "states_at_fermi_level_per_eV_per_atom": 0.34, "unenhanced_sommerfeld_coefficient_mJ_per_K2_per_mol_of_atoms": 0.79, "density_g_per_cm3": 6.43, "volume_Å3_per_atom": 25.39, "magnetic_order": "none", "formation_energy_with_spin_orbit_eV_per_atom": 0.13, "band_gap_with_spin_orbit_eV": 0.0, "states_at_fermi_level_with_spin_orbit_per_eV_per_atom": 0.34, "dimensions_of_bonding": 3, "is_polar": false, "nearest_neighbours_Å": {"Ga–Ga": 2.45, "Ga–Sn": 2.84, "In–Sn": 3.63}, "neighbours": {"In": "8 Sn at 3.63 Å and 8 Ga at 3.64 Å", "Ga": "1 Ga at 2.45 Å and 4 Sn at 2.84 Å", "Sn": "4 Ga at 2.84 Å, 4 Sn at 3.43 Å and 4 In at 3.63 Å [distorted cuboctahedron]"}, "lowest_mixture_of_other_formulas": [{"formula": "Ga", "share_of_atoms": 0.4}, {"formula": "Sn", "share_of_atoms": 0.4}, {"formula": "In", "share_of_atoms": 0.2}], "energy_above_that_mixture_meV_per_atom": 126}, "structure": {"cell": {"a": 4.854, "c": 10.775}, "sites": [["In", "2a", 0, 0, 0], ["Ga", "4e", 0, 0, 0.3865], ["Sn", "4d", 0, 0.5, 0.25]], "relaxed_in": "r²SCAN", "before_relaxation": {"source": "a calculated one from the Alexandria database", "space_group": "I4/mmm", "cell": {"a": 4.848, "c": 11.109}, "sites": [["In", "2a", 0, 0, 0], ["Ga", "4e", 0, 0, 0.3888], ["Sn", "4d", 0, 0.5, 0.25]]}}, "notes_on_the_results": {"notes": ["No moments survive from a start with parallel spins."]}, "run_times": {"relaxation_and_ground_state": ["The learned potential PET-MAD, first guess at the structure, which DFT may not use (5 atoms): 7 s on 4 vCPUs (AMD EPYC).", "r²SCAN single point, 3 runs (5 atoms): from 5 s (245 k-points, light settings) to 9 s (245 k-points, spin-polarised, light settings) on 4 vCPUs (Intel Xeon), summing to 23 s.", "r²SCAN relaxation (5 atoms, 288 k-points, 5 steps): 15 s on 4 vCPUs (Intel Xeon).", "r²SCAN relaxation (5 atoms, 800 k-points, 5 steps): 12 s on 16 vCPUs (Intel Xeon).", "r²SCAN single point with band energies (5 atoms, 400 k-points, bands at 153 k-points): 17 s on 4 vCPUs (Intel Xeon).", "r²SCAN single point with density of states (5 atoms, 147 k-points, 1,176-point k-mesh for the density of states): 12 s on 4 vCPUs (Intel Xeon).", "r²SCAN+SOC single point with density of states (5 atoms, 147 k-points, 1,176-point k-mesh for the density of states): 18 s on 16 vCPUs (Intel Xeon).", "Together these used 13 vCPU-minutes."]}}